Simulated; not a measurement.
{"formula": "Ga2Te3", "space_group": "I4_1md", "property": "band gap", "method": {"name": "HSE06, without phonons or spin–orbit coupling, but for the values that name the coupling", "program": "dft", "known_error": "In our tests on 150 semiconductors to which it gave 1 to 4 eV, HSE06 missed the measured gap by 0.3 eV on average, and was up to about 1 eV too narrow in ionic ones."}, "notes": ["HSE06's band edges were sought on its k-mesh, at points where the ground state's bands lie at or near their edges, and where its own levels pointed to a narrower gap. So a place that symmetry doesn't fix is usually taken from those bands, and is only rough.", "The change that spin–orbit coupling makes to the gap is from HSE06 made self-consistent with it.", "In our tests on 16 gaps under 4 eV, HSE06 with the coupling was 0.2 eV narrower than measured on average, and it can be 1 eV narrower in an ionic crystal.", "Coordinates of k are in the reciprocal axes of the conventional cell."], "structure": {"cell": {"a": 7.691, "c": 11.708}, "sites": [["Ga", "8b", 0, 0.2319, 0], ["Te", "4a", 0, 0, 0.6173], ["Te", "8b", 0, 0.2449, 0.2236]], "relaxed_in": "r²SCAN+rVV10", "starting_structure": "a calculated one from the Alexandria database"}, "values": {"band_gap_eV": 1.64, "gap_type": "indirect", "valence_top_at": "Γ", "conduction_bottom_at": "zone-boundary point k = (0.5, 0, 0.5)", "least_direct_gap_eV": 1.85, "least_direct_gap_at": "near k = (0.05, 0.03, 0)", "band_gap_with_spin_orbit_eV": 1.4, "least_direct_gap_with_spin_orbit_eV": 1.58}, "measured": ["Measured on Ga2Te3 (sphalerite type, F-43m): band gap 1.1 eV.", "Measured on Ga2Te3 (defect zincblende, F-43m): band gap 1.35 eV."], "ground_state": {"method": "r²SCAN+rVV10", "program": "dft", "energy_above_hull_meV_per_atom": 32, "band_gap_eV": 1.21, "band_gap_with_spin_orbit_eV": 1.01, "magnetic_order": "none"}, "notes_on_the_results": {"notes": ["The remaining notes are on the crystal's structure and ground state.", "The crystal lies 32 meV per atom above another structure of this formula, one from the Materials Project in space group Cc."]}, "run_times": {"this_property": ["HSE06 single point with band energies, 2 runs (10 atoms): 29 s (16 k-points, bands at 2 k-points) and 83 s (75 k-points, bands at 4 k-points) on 16 vCPUs (AMD EPYC).", "HSE06+SOC single point with band energies (10 atoms, 16 k-points, bands at 2 k-points): 2.5 min on 32 vCPUs (AMD EPYC).", "Together these used 1.8 vCPU-hours."]}}